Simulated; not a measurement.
{"series": "A free film of a compound in the phase tetragonal (P4₂/nmc) with (112) faces, 8 layers of cations thick, at its crystal's own lattice, with 3 × (HF taken up) on each face of the cell", "what_changes": "the compound", "about": "These values are gathered from the members' own records, and the series may have further members that aren't given here. A pair of members is compared in the methods that have both. The methods disagree on it if two put it in opposite orders, each by more than any stated margin, and it's otherwise too close to tell if one is within that margin. Signs are counted likewise. A percentage is null where the mean size is within the margin. Agreement between methods doesn't show that they're right.", "quantities": [{"quantity": "the mean surface energy of its two faces, against free HF at 0 K, in J/m²", "methods_and_checks": ["Single points, in VASP unless another code is named, on r²SCAN+rVV10 structures that the learned potential PET-MAD searched, at 0 K with static nuclei. One-shot HSE06 is HSE06's energy and levels on r²SCAN+rVV10's orbitals, without self-consistency. It hasn't been checked against measurements. A search with twice the effort, from another seed, found a lower form, by over 0.02 J/m², in 3 of 34 films with an ending or moved ions that keep their phase. The largest gain was 0.09 J/m², or 8% of their mean surface energy. The records give the forms so found, but a film with no such start may have missed as much."], "members": [{"member": "HfO2", "note": "A film that we count as having left this phase is 0.31 J/m² lower in r²SCAN+rVV10. Any faces with which it leaves its phase are passed over, so its faces needn't be those that it has at other thicknesses. The bare film that its change counts from is only metastable, 0.30 J/m² over one that has left the phase, in r²SCAN+rVV10.", "r²SCAN+rVV10": -0.942, "r²SCAN": -1.074, "PBEsol": -0.957, "LDA": -1.127, "one-shot HSE06": -0.971}, {"member": "ZrO2", "note": "A film that we count as having left this phase is 0.11 J/m² lower in r²SCAN+rVV10. Any faces with which it leaves its phase are passed over, so its faces needn't be those that it has at other thicknesses. The bare film that its change counts from is only metastable, 0.11 J/m² over one that has left the phase, in r²SCAN+rVV10.", "r²SCAN+rVV10": -0.952, "r²SCAN": -1.065, "PBEsol": -0.962, "LDA": -1.132, "one-shot HSE06": -0.973}, {"member": "Hf0.5Zr0.5O2", "note": "A film that we count as having left this phase is 0.21 J/m² lower in r²SCAN+rVV10. Any faces with which it leaves its phase are passed over, so its faces needn't be those that it has at other thicknesses.", "r²SCAN+rVV10": -0.95, "r²SCAN": -1.055, "PBEsol": -0.947, "LDA": -1.138, "one-shot HSE06": -0.92}], "agreement": {"margin": 0.02, "all methods": {"on_each_member's_sign": {"agree": 3, "disagree": 0}, "on_each_pair's_order": {"agree": 0, "disagree": 0, "too_close_to_tell": 3}}, "r²SCAN against r²SCAN+rVV10": {"on_each_member's_sign": {"agree": 3, "disagree": 0}, "on_each_pair's_order": {"agree": 0, "disagree": 0, "too_close_to_tell": 3}, "mean_difference": -0.117, "mean_absolute_difference_as_percent_of_the_mean_size": 12.3, "mean_absolute_difference_in_changes_between_members_as_percent_of_their_mean_size": null}, "PBEsol against r²SCAN+rVV10": {"on_each_member's_sign": {"agree": 3, "disagree": 0}, "on_each_pair's_order": {"agree": 0, "disagree": 0, "too_close_to_tell": 3}, "mean_difference": -0.00733, "mean_absolute_difference_as_percent_of_the_mean_size": 1.0, "mean_absolute_difference_in_changes_between_members_as_percent_of_their_mean_size": null}, "LDA against r²SCAN+rVV10": {"on_each_member's_sign": {"agree": 3, "disagree": 0}, "on_each_pair's_order": {"agree": 0, "disagree": 0, "too_close_to_tell": 3}, "mean_difference": -0.184, "mean_absolute_difference_as_percent_of_the_mean_size": 19.4, "mean_absolute_difference_in_changes_between_members_as_percent_of_their_mean_size": null}, "one-shot HSE06 against r²SCAN+rVV10": {"on_each_member's_sign": {"agree": 3, "disagree": 0}, "on_each_pair's_order": {"agree": 0, "disagree": 0, "too_close_to_tell": 3}, "mean_difference": -0.00667, "mean_absolute_difference_as_percent_of_the_mean_size": 2.8, "mean_absolute_difference_in_changes_between_members_as_percent_of_their_mean_size": null}}}, {"quantity": "the film's energy over the compound's usual crystal, against free HF at 0 K, in meV per cation", "methods_and_checks": ["Single points, in VASP unless another code is named, on r²SCAN+rVV10 structures that the learned potential PET-MAD searched, at 0 K with static nuclei. One-shot HSE06 is HSE06's energy and levels on r²SCAN+rVV10's orbitals, without self-consistency. It hasn't been checked against measurements. A search with twice the effort, from another seed, found a lower form, by over 0.02 J/m², in 3 of 34 films with an ending or moved ions that keep their phase. The largest gain was 0.09 J/m², or 8% of their mean surface energy. The records give the forms so found, but a film with no such start may have missed as much."], "members": [{"member": "HfO2", "note": "A film that we count as having left this phase is 0.31 J/m² lower in r²SCAN+rVV10. Any faces with which it leaves its phase are passed over, so its faces needn't be those that it has at other thicknesses. The bare film that its change counts from is only metastable, 0.30 J/m² over one that has left the phase, in r²SCAN+rVV10.", "r²SCAN+rVV10": -139.6, "r²SCAN": -157.3, "PBEsol": -136.8, "LDA": -205.1, "one-shot HSE06": -120.1}, {"member": "ZrO2", "note": "A film that we count as having left this phase is 0.11 J/m² lower in r²SCAN+rVV10. Any faces with which it leaves its phase are passed over, so its faces needn't be those that it has at other thicknesses. The bare film that its change counts from is only metastable, 0.11 J/m² over one that has left the phase, in r²SCAN+rVV10.", "r²SCAN+rVV10": -213.8, "r²SCAN": -227.5, "PBEsol": -199.0, "LDA": -271.8, "one-shot HSE06": -184.2}, {"member": "Hf0.5Zr0.5O2", "note": "A film that we count as having left this phase is 0.21 J/m² lower in r²SCAN+rVV10. Any faces with which it leaves its phase are passed over, so its faces needn't be those that it has at other thicknesses.", "r²SCAN+rVV10": -176.9, "r²SCAN": -187.9, "PBEsol": -164.2, "LDA": -240.9, "one-shot HSE06": -137.4}], "agreement": {"margin": 3.0, "all methods": {"on_each_member's_sign": {"agree": 3, "disagree": 0}, "on_each_pair's_order": {"agree": 3, "disagree": 0}}, "r²SCAN against r²SCAN+rVV10": {"on_each_member's_sign": {"agree": 3, "disagree": 0}, "on_each_pair's_order": {"agree": 3, "disagree": 0}, "mean_difference": -14.1, "mean_absolute_difference_as_percent_of_the_mean_size": 8.0, "mean_absolute_difference_in_changes_between_members_as_percent_of_their_mean_size": 9.0}, "PBEsol against r²SCAN+rVV10": {"on_each_member's_sign": {"agree": 3, "disagree": 0}, "on_each_pair's_order": {"agree": 3, "disagree": 0}, "mean_difference": 10.1, "mean_absolute_difference_as_percent_of_the_mean_size": 5.7, "mean_absolute_difference_in_changes_between_members_as_percent_of_their_mean_size": 16.2}, "LDA against r²SCAN+rVV10": {"on_each_member's_sign": {"agree": 3, "disagree": 0}, "on_each_pair's_order": {"agree": 3, "disagree": 0}, "mean_difference": -62.5, "mean_absolute_difference_as_percent_of_the_mean_size": 35.4, "mean_absolute_difference_in_changes_between_members_as_percent_of_their_mean_size": 10.1}, "one-shot HSE06 against r²SCAN+rVV10": {"on_each_member's_sign": {"agree": 3, "disagree": 0}, "on_each_pair's_order": {"agree": 3, "disagree": 0}, "mean_difference": 29.5, "mean_absolute_difference_as_percent_of_the_mean_size": 16.7, "mean_absolute_difference_in_changes_between_members_as_percent_of_their_mean_size": 27.0}}}, {"quantity": "the film's gap, in eV", "methods_and_checks": ["Single points, in VASP unless another code is named, on r²SCAN+rVV10 structures that the learned potential PET-MAD searched, at 0 K with static nuclei. One-shot HSE06 is HSE06's energy and levels on r²SCAN+rVV10's orbitals, without self-consistency. The crystals' ionisation energies in HSE06, one-shot or self-consistent, against 9 from photoemission on oxides and GaN: 7% off on average (our mark is 10%), and 3 are too large in size; the changes between them are 71% off (mark 50%), and 24 of 27 go the right way. This missed our marks. A search with twice the effort, from another seed, found a lower form, by over 0.02 J/m², in 3 of 34 films with an ending or moved ions that keep their phase. The largest gain was 0.09 J/m², or 8% of their mean surface energy. The records give the forms so found, but a film with no such start may have missed as much. With hydrogen on the faces, the levels depend on which of several nearly tied arrangements is lowest. In 33 of our first 94 watered films with several forms, those within 0.1 eV of each other differed by over 0.5 eV in the vacuum's step, and by up to 1.9 eV, or 30% of an ionisation energy. One-shot gaps are wider than self-consistent ones by 10% in TiO2, 32% in CeO2, and within 5% of them in our other compounds that had both."], "members": [{"member": "HfO2", "note": "A film that we count as having left this phase is 0.31 J/m² lower in r²SCAN+rVV10. Any faces with which it leaves its phase are passed over, so its faces needn't be those that it has at other thicknesses. The bare film that its change counts from is only metastable, 0.30 J/m² over one that has left the phase, in r²SCAN+rVV10.", "r²SCAN+rVV10": 5.22, "one-shot HSE06": 6.5}, {"member": "ZrO2", "note": "A film that we count as having left this phase is 0.11 J/m² lower in r²SCAN+rVV10. Any faces with which it leaves its phase are passed over, so its faces needn't be those that it has at other thicknesses. The bare film that its change counts from is only metastable, 0.11 J/m² over one that has left the phase, in r²SCAN+rVV10.", "r²SCAN+rVV10": 4.74, "one-shot HSE06": 5.98}, {"member": "Hf0.5Zr0.5O2", "note": "A film that we count as having left this phase is 0.21 J/m² lower in r²SCAN+rVV10. Any faces with which it leaves its phase are passed over, so its faces needn't be those that it has at other thicknesses.", "r²SCAN+rVV10": 4.85, "one-shot HSE06": 6.11}], "agreement": {"margin": 0.05, "one-shot HSE06 against r²SCAN+rVV10": {"on_each_member's_sign": {"agree": 3, "disagree": 0}, "on_each_pair's_order": {"agree": 3, "disagree": 0}, "mean_difference": 1.26, "mean_absolute_difference_as_percent_of_the_mean_size": 25.5, "mean_absolute_difference_in_changes_between_members_as_percent_of_their_mean_size": 8.3}}}, {"quantity": "the crystal's ionisation energy through the film's faces, as their mean, in eV", "methods_and_checks": ["Single points, in VASP unless another code is named, on r²SCAN+rVV10 structures that the learned potential PET-MAD searched, at 0 K with static nuclei. One-shot HSE06 is HSE06's energy and levels on r²SCAN+rVV10's orbitals, without self-consistency. The crystals' ionisation energies in HSE06, one-shot or self-consistent, against 9 from photoemission on oxides and GaN: 7% off on average (our mark is 10%), and 3 are too large in size; the changes between them are 71% off (mark 50%), and 24 of 27 go the right way. This missed our marks. A search with twice the effort, from another seed, found a lower form, by over 0.02 J/m², in 3 of 34 films with an ending or moved ions that keep their phase. The largest gain was 0.09 J/m², or 8% of their mean surface energy. The records give the forms so found, but a film with no such start may have missed as much. With hydrogen on the faces, the levels depend on which of several nearly tied arrangements is lowest. In 33 of our first 94 watered films with several forms, those within 0.1 eV of each other differed by over 0.5 eV in the vacuum's step, and by up to 1.9 eV, or 30% of an ionisation energy. One-shot gaps are wider than self-consistent ones by 10% in TiO2, 32% in CeO2, and within 5% of them in our other compounds that had both."], "members": [{"member": "HfO2", "note": "A film that we count as having left this phase is 0.31 J/m² lower in r²SCAN+rVV10. Any faces with which it leaves its phase are passed over, so its faces needn't be those that it has at other thicknesses. The bare film that its change counts from is only metastable, 0.30 J/m² over one that has left the phase, in r²SCAN+rVV10.", "r²SCAN+rVV10": 7.92, "one-shot HSE06": 8.64}, {"member": "ZrO2", "note": "A film that we count as having left this phase is 0.11 J/m² lower in r²SCAN+rVV10. Any faces with which it leaves its phase are passed over, so its faces needn't be those that it has at other thicknesses. The bare film that its change counts from is only metastable, 0.11 J/m² over one that has left the phase, in r²SCAN+rVV10.", "r²SCAN+rVV10": 7.99, "one-shot HSE06": 8.71}, {"member": "Hf0.5Zr0.5O2", "note": "A film that we count as having left this phase is 0.21 J/m² lower in r²SCAN+rVV10. Any faces with which it leaves its phase are passed over, so its faces needn't be those that it has at other thicknesses.", "r²SCAN+rVV10": 7.21, "one-shot HSE06": 7.92}], "agreement": {"margin": 0.05, "one-shot HSE06 against r²SCAN+rVV10": {"on_each_member's_sign": {"agree": 3, "disagree": 0}, "on_each_pair's_order": {"agree": 3, "disagree": 0}, "mean_difference": 0.717, "mean_absolute_difference_as_percent_of_the_mean_size": 9.3, "mean_absolute_difference_in_changes_between_members_as_percent_of_their_mean_size": 1.3}}}, {"quantity": "the energy of the change from the bare film, against free HF at 0 K, in eV for each (HF taken up)", "methods_and_checks": ["Single points, in VASP unless another code is named, on r²SCAN+rVV10 structures that the learned potential PET-MAD searched, at 0 K with static nuclei. One-shot HSE06 is HSE06's energy and levels on r²SCAN+rVV10's orbitals, without self-consistency. It hasn't been checked against measurements. A search with twice the effort, from another seed, found a lower form, by over 0.02 J/m², in 3 of 34 films with an ending or moved ions that keep their phase. The largest gain was 0.09 J/m², or 8% of their mean surface energy. The records give the forms so found, but a film with no such start may have missed as much."], "members": [{"member": "HfO2", "note": "A film that we count as having left this phase is 0.31 J/m² lower in r²SCAN+rVV10. Any faces with which it leaves its phase are passed over, so its faces needn't be those that it has at other thicknesses. The bare film that its change counts from is only metastable, 0.30 J/m² over one that has left the phase, in r²SCAN+rVV10.", "r²SCAN+rVV10": -2.292, "r²SCAN": -2.2, "PBEsol": -2.013, "LDA": -2.299, "one-shot HSE06": -2.016}, {"member": "ZrO2", "note": "A film that we count as having left this phase is 0.11 J/m² lower in r²SCAN+rVV10. Any faces with which it leaves its phase are passed over, so its faces needn't be those that it has at other thicknesses. The bare film that its change counts from is only metastable, 0.11 J/m² over one that has left the phase, in r²SCAN+rVV10.", "r²SCAN+rVV10": -2.201, "r²SCAN": -2.094, "PBEsol": -1.945, "LDA": -2.284, "one-shot HSE06": -1.928}], "agreement": {"margin": 0.03, "all methods": {"on_each_member's_sign": {"agree": 2, "disagree": 0}, "on_each_pair's_order": {"agree": 0, "disagree": 0, "too_close_to_tell": 1}}, "r²SCAN against r²SCAN+rVV10": {"on_each_member's_sign": {"agree": 2, "disagree": 0}, "on_each_pair's_order": {"agree": 1, "disagree": 0}, "mean_difference": 0.0995, "mean_absolute_difference_as_percent_of_the_mean_size": 4.4, "mean_absolute_difference_in_changes_between_members_as_percent_of_their_mean_size": 16.5}, "PBEsol against r²SCAN+rVV10": {"on_each_member's_sign": {"agree": 2, "disagree": 0}, "on_each_pair's_order": {"agree": 1, "disagree": 0}, "mean_difference": 0.267, "mean_absolute_difference_as_percent_of_the_mean_size": 11.9, "mean_absolute_difference_in_changes_between_members_as_percent_of_their_mean_size": 25.3}, "LDA against r²SCAN+rVV10": {"on_each_member's_sign": {"agree": 2, "disagree": 0}, "on_each_pair's_order": {"agree": 0, "disagree": 0, "too_close_to_tell": 1}, "mean_difference": -0.045, "mean_absolute_difference_as_percent_of_the_mean_size": 2.0, "mean_absolute_difference_in_changes_between_members_as_percent_of_their_mean_size": 83.5}, "one-shot HSE06 against r²SCAN+rVV10": {"on_each_member's_sign": {"agree": 2, "disagree": 0}, "on_each_pair's_order": {"agree": 1, "disagree": 0}, "mean_difference": 0.274, "mean_absolute_difference_as_percent_of_the_mean_size": 12.2, "mean_absolute_difference_in_changes_between_members_as_percent_of_their_mean_size": 3.3}}}, {"quantity": "the mean surface stress, in N/m", "methods_and_checks": ["Single points, in VASP unless another code is named, on r²SCAN+rVV10 structures that the learned potential PET-MAD searched, at 0 K with static nuclei. One-shot HSE06 is HSE06's energy and levels on r²SCAN+rVV10's orbitals, without self-consistency. It hasn't been checked against measurements. A search with twice the effort, from another seed, found a lower form, by over 0.02 J/m², in 3 of 34 films with an ending or moved ions that keep their phase. The largest gain was 0.09 J/m², or 8% of their mean surface energy. The records give the forms so found, but a film with no such start may have missed as much."], "members": [{"member": "HfO2", "note": "A film that we count as having left this phase is 0.31 J/m² lower in r²SCAN+rVV10. Any faces with which it leaves its phase are passed over, so its faces needn't be those that it has at other thicknesses. The bare film that its change counts from is only metastable, 0.30 J/m² over one that has left the phase, in r²SCAN+rVV10.", "r²SCAN+rVV10": -0.18}, {"member": "ZrO2", "note": "A film that we count as having left this phase is 0.11 J/m² lower in r²SCAN+rVV10. Any faces with which it leaves its phase are passed over, so its faces needn't be those that it has at other thicknesses. The bare film that its change counts from is only metastable, 0.11 J/m² over one that has left the phase, in r²SCAN+rVV10.", "r²SCAN+rVV10": -0.28}, {"member": "Hf0.5Zr0.5O2", "note": "A film that we count as having left this phase is 0.21 J/m² lower in r²SCAN+rVV10. Any faces with which it leaves its phase are passed over, so its faces needn't be those that it has at other thicknesses.", "r²SCAN+rVV10": 1.03}]}]}